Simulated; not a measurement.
{"material": "amorphous SiO₂/largely crystalline HfO₂ with an oxide layer of 50% In and 50% Nd", "family": "dipole layers between amorphous silica and largely crystalline hafnia", "design": {"dopant": "Nd", "codopant": "In", "share": 50}, "added_cations_1e14_per_cm2": {"In": 3.63, "Nd": 3.63}, "method": "Learned potentials made this structure. NEP89 quenched the two films, and PET-MAD relaxed them, and then, with every mass set to 25 u, melted the middle of the stack at 5000 K, held it at 3200 K for 4.5 ps, cooled it to 1400 K in 9 ps and then to 100 K, and relaxed it. r²SCAN in our DFT code at 500 eV (PAW, Γ point, dipole correction) then relaxed it for up to 12 steps, towards 0.12 eV/Å. Atoms tagged 0 stayed where the potentials put them, and those tagged 2 moved as one body. The undoped stacks' and crystalline oxides' values were calculated beforehand in our DFT code, with the same PAW files. A threshold shift is the vacuum step of a blank, which is the same stack with a layer of HfO₂, less this stack's. The learned potential is poor for open 4f shells, so it melted La in place of Nd, and only the DFT relaxation tells the two apart. There Nd is trivalent, with its 4f electrons held in the core, so their levels are left out of the gap.", "check_against_measurements": "This method missed its check: for six elements, differences between mean shifts were 0.32 V off, where 0.25 was allowed and predicting no change gives 0.44. That supports a large change's direction, and not its size. The other quantities are unchecked. No measured shift was compared for In. No measured shift was compared for Nd.", "limits": "There is no silicon channel, gate metal or fixed charge, and the layer was put at the interface by hand. The potentials have no explicit long-range electrostatics. PET-MAD's energies favour large dipoles more than r²SCAN's do, so it probably exaggerates differences between layers. The slab's free faces can set its gap. The melt's height is fixed by an assumed volume for each oxide, which the added thickness mostly repeats.", "note": "This is one small glass. Its step scatters from glass to glass by 0.6 to 1.2 V, depending on the layer, so only the mean of many is a prediction. A state's shares are as our DFT code divides it among the atoms, and another division would give other shares.", "caution": "Some of these results are doubtful; see the notes after them.", "zero_of_the_shifts": "The blank only adds HfO₂ to HfO₂, which should shift nothing, yet its vacuum step lies 0.26 ± 0.05 V from that of the stack with no layer, for an unknown cause. So the zero of these shifts is unsure by about that much, and those from the blank were mostly more negative than the measured ones.", "threshold_shift_of_all_cells_V": {"mean": -0.443, "standard_error": 0.072, "cells": 127, "mean_from_the_stack_with_no_layer": -0.181}, "r2SCAN": {"vacuum_step_hafnia_less_silica_eV": -0.497, "slab_gap_eV": 3.209, "highest_filled_state_shares": {"O": 0.95, "Si": 0.0, "Hf": 0.03, "In": 0.0, "Nd": 0.01}, "lowest_empty_state_shares": {"O": 0.52, "Si": 0.06, "Hf": 0.01, "In": 0.4, "Nd": 0.02}, "threshold_shift_V": -0.92, "largest_force_left_eV_per_angstrom": 0.09, "dopants": {"In": {"effective_coordination_number": 4.39, "oxygen_bond_angstrom": 2.098, "share_of_its_oxygens_on_Si": 0.68, "share_of_its_oxygens_on_Hf": 0.47}, "Nd": {"effective_coordination_number": 5.84, "oxygen_bond_angstrom": 2.421, "share_of_its_oxygens_on_Si": 0.75, "share_of_its_oxygens_on_Hf": 0.4}}, "Si_O_Si_bridges": 38, "oxygens_on_one_Si": 20, "O_O_bonds": 0}, "structure_from_the_learned_potentials": {"cell_angstrom": [10.5, 10.5, 29.0], "elements": "O O O O O O Si O O O O O Si Si O O Si O O Si O O Si Si O O O Si O Si Si O O O O O Si O O O Si O O Si Si Si O Si Si Si Si Si O O Si Si O O O O O Si O O Si O O O O O O O Hf O Hf Hf O Hf Hf Hf O Hf O O O O O O O Hf Hf O Hf Hf O O O O Hf O O O Hf O O O O Hf O O O O O Hf O O O Hf Hf Hf O Hf O O O Hf Hf O O O O O O O O O O Hf Hf O O O Hf O O O O In O Nd Nd O O O O In Nd O O O In O Nd In", "tags": "11011101000011110100001111110101011001101010001011111001111110011000000121112121222212212121211121221121211211122111211112222122112212222121112211111111111111111111", "positions_angstrom": [[0.329, 2.693, 13.543], [2.939, 0.008, 12.905], [5.738, 10.232, 6.195], [5.254, 9.733, 12.059], [4.148, 9.168, 17.7], [2.86, 9.436, 10.063], [6.43, 6.566, 7.423], [2.572, 6.833, 11.211], [1.25, 0.537, 7.308], [0.655, 1.933, 5.188], [3.642, 8.702, 6.633], [6.142, 5.999, 8.945], [5.057, 2.347, 14.852], [6.509, 6.75, 10.478], [10.055, 1.313, 8.965], [2.837, 5.647, 13.411], [0.728, 7.141, 7.824], [0.813, 4.641, 11.761], [9.621, 7.134, 5.277], [8.644, 1.46, 8.162], [10.139, 5.967, 7.581], [3.02, 0.403, 5.515], [3.628, 8.859, 16.173], [10.174, 3.592, 12.375], [7.458, 0.539, 11.044], [9.291, 2.631, 11.382], [7.556, 9.391, 13.076], [2.328, 5.266, 11.916], [0.461, 9.756, 5.082], [6.879, 9.628, 11.666], [0.999, 1.764, 8.344], [9.378, 7.226, 12.749], [2.16, 6.698, 7.172], [1.161, 7.534, 9.319], [5.0, 1.572, 13.371], [4.944, 6.432, 6.709], [1.363, 0.512, 5.691], [7.775, 2.372, 9.194], [8.316, 5.072, 16.29], [7.773, 0.113, 7.936], [3.33, 0.458, 9.546], [8.379, 9.39, 5.766], [1.66, 6.97, 20.2], [7.14, 9.61, 6.823], [4.124, 10.233, 6.572], [3.674, 7.267, 7.344], [6.703, 3.048, 11.519], [10.28, 2.947, 6.172], [2.654, 7.807, 9.89], [10.395, 7.847, 13.86], [4.312, 0.567, 12.311], [7.813, 2.139, 10.814], [7.723, 5.929, 11.25], [0.056, 8.493, 7.228], [9.87, 8.713, 5.776], [8.333, 5.991, 12.781], [2.227, 9.753, 16.14], [4.216, 1.11, 10.755], [6.391, 3.286, 14.762], [5.246, 6.354, 11.416], [9.128, 4.606, 13.128], [9.252, 5.818, 6.225], [8.962, 2.128, 6.71], [6.861, 8.353, 10.578], [7.164, 6.093, 15.623], [9.746, 4.379, 5.581], [3.961, 7.389, 8.939], [6.796, 8.162, 7.486], [7.65, 5.815, 6.63], [4.055, 0.388, 8.066], [0.745, 3.134, 7.488], [2.151, 1.594, 9.444], [5.2, 6.673, 22.388], [6.916, 4.238, 18.206], [5.23, 0.381, 18.442], [8.661, 5.518, 18.633], [5.199, 2.789, 23.861], [6.97, 8.319, 19.743], [3.449, 4.085, 23.491], [1.569, 0.483, 17.739], [1.7, 2.79, 23.863], [6.95, 9.336, 23.488], [10.45, 0.306, 22.102], [6.949, 2.835, 21.906], [10.436, 1.517, 18.435], [5.202, 8.041, 23.859], [5.199, 10.482, 23.913], [5.156, 1.646, 20.193], [3.447, 2.834, 21.906], [1.787, 5.511, 18.458], [3.449, 9.336, 23.488], [4.752, 9.29, 15.07], [6.947, 4.085, 23.491], [10.491, 2.964, 19.828], [8.786, 6.904, 20.226], [10.347, 4.29, 18.151], [3.449, 0.307, 22.099], [6.974, 9.667, 18.045], [8.697, 6.672, 22.389], [10.453, 8.086, 21.902], [5.182, 9.481, 19.937], [8.655, 1.65, 20.232], [10.45, 9.333, 23.49], [1.703, 1.732, 20.296], [3.45, 5.558, 22.102], [1.801, 5.088, 16.478], [5.213, 4.199, 20.117], [1.699, 6.671, 22.386], [8.675, 4.172, 20.089], [10.399, 6.864, 18.2], [7.716, 7.608, 15.982], [8.7, 8.04, 23.86], [8.699, 10.482, 23.918], [6.904, 3.03, 19.895], [1.71, 4.179, 19.938], [7.188, 6.075, 13.954], [10.45, 2.833, 21.909], [8.666, 0.445, 18.451], [0.009, 8.319, 19.721], [3.41, 2.898, 19.764], [5.639, 5.771, 16.221], [5.2, 1.422, 22.388], [3.45, 8.085, 21.904], [1.699, 5.231, 23.914], [5.199, 5.231, 23.915], [5.215, 5.568, 18.614], [1.699, 1.422, 22.39], [8.701, 2.791, 23.864], [8.747, 9.423, 19.91], [3.455, 6.749, 18.348], [8.696, 5.231, 23.917], [6.948, 5.558, 22.101], [1.781, 9.406, 19.325], [6.953, 8.086, 21.903], [1.699, 8.04, 23.858], [6.952, 0.31, 22.101], [1.7, 10.481, 23.916], [3.466, 8.254, 19.698], [10.448, 4.085, 23.493], [10.183, 9.549, 17.783], [5.19, 6.938, 20.226], [6.986, 6.772, 18.45], [8.701, 1.423, 22.392], [10.447, 5.558, 22.103], [3.735, 3.244, 15.024], [3.255, 4.179, 11.173], [3.595, 4.265, 18.205], [5.211, 4.272, 11.396], [1.121, 1.66, 16.145], [3.542, 8.052, 13.23], [0.116, 3.907, 15.692], [3.369, 1.332, 18.29], [5.451, 1.309, 16.102], [0.036, 6.698, 15.016], [9.792, 9.172, 14.711], [9.781, 7.955, 16.487], [7.092, 9.864, 15.235], [8.476, 1.15, 16.396], [3.252, 7.385, 15.577], [6.882, 1.675, 18.379], [7.239, 2.845, 16.545], [1.258, 8.454, 13.264], [1.016, 0.417, 14.244], [3.613, 5.26, 15.467]]}, "structure_after_r2SCAN": {"cell_angstrom": [10.5, 10.5, 29.0], "elements": "O O O O O O Si O O O O O Si Si O O Si O O Si O O Si Si O O O Si O Si Si O O O O O Si O O O Si O O Si Si Si O Si Si Si Si Si O O Si Si O O O O O Si O O Si O O O O O O O Hf O Hf Hf O Hf Hf Hf O Hf O O O O O O O Hf Hf O Hf Hf O O O O Hf O O O Hf O O O O Hf O O O O O Hf O O O Hf Hf Hf O Hf O O O Hf Hf O O O O O O O O O O Hf Hf O O O Hf O O O O In O Nd Nd O O O O In Nd O O O In O Nd In", "tags": "11011101000011110100001111110101011001101010001011111001111110011000000121112121222212212121211121221121211211122111211112222122112212222121112211111111111111111111", "positions_angstrom": [[0.507, 2.607, 13.358], [3.124, -0.042, 12.823], [5.738, 10.232, 6.195], [5.368, 9.657, 11.844], [4.353, 9.093, 17.42], [2.84, 9.446, 10.033], [6.43, 6.566, 7.423], [2.666, 6.782, 11.112], [1.25, 0.537, 7.308], [0.655, 1.933, 5.188], [3.642, 8.702, 6.633], [6.142, 5.999, 8.945], [5.305, 2.279, 14.617], [6.616, 6.761, 10.42], [10.059, 1.281, 8.941], [3.111, 5.566, 13.213], [0.728, 7.141, 7.824], [1.038, 4.532, 11.578], [9.621, 7.134, 5.277], [8.644, 1.46, 8.162], [10.139, 5.967, 7.581], [3.02, 0.403, 5.515], [3.836, 8.809, 15.894], [10.369, 3.531, 12.201], [7.579, 0.542, 10.971], [9.436, 2.611, 11.232], [7.661, 9.299, 12.93], [2.532, 5.2, 11.74], [0.461, 9.756, 5.082], [7.012, 9.597, 11.528], [0.999, 1.764, 8.344], [9.574, 7.212, 12.448], [2.16, 6.698, 7.172], [1.147, 7.539, 9.318], [5.259, 1.478, 13.171], [4.944, 6.432, 6.709], [1.363, 0.512, 5.691], [7.792, 2.406, 9.158], [8.589, 5.027, 16.014], [7.773, 0.113, 7.936], [3.33, 0.461, 9.53], [8.379, 9.39, 5.766], [1.884, 6.871, 19.88], [7.14, 9.61, 6.823], [4.124, 10.233, 6.572], [3.674, 7.267, 7.344], [6.869, 3.08, 11.531], [10.28, 2.947, 6.172], [2.646, 7.82, 9.861], [10.62, 7.819, 13.547], [4.47, 0.5, 12.18], [7.912, 2.152, 10.774], [7.847, 5.875, 11.078], [0.056, 8.493, 7.228], [9.87, 8.713, 5.776], [8.553, 5.96, 12.566], [2.435, 9.702, 15.86], [4.282, 1.106, 10.67], [6.633, 3.223, 14.512], [5.407, 6.458, 11.471], [9.369, 4.596, 12.94], [9.252, 5.818, 6.225], [8.962, 2.128, 6.71], [7.036, 8.342, 10.422], [7.412, 6.044, 15.389], [9.746, 4.379, 5.581], [3.961, 7.389, 8.939], [6.796, 8.162, 7.486], [7.65, 5.815, 6.63], [4.055, 0.388, 8.066], [0.745, 3.134, 7.488], [2.143, 1.591, 9.448], [5.426, 6.576, 22.064], [7.159, 4.139, 17.89], [5.452, 0.304, 18.158], [8.905, 5.428, 18.327], [5.426, 2.692, 23.537], [7.186, 8.224, 19.43], [3.676, 3.988, 23.167], [1.793, 0.436, 17.475], [1.926, 2.692, 23.54], [7.177, 9.239, 23.165], [10.676, 0.209, 21.779], [7.176, 2.738, 21.583], [10.635, 1.419, 18.146], [5.428, 7.944, 23.535], [5.426, 10.384, 23.589], [5.386, 1.558, 19.883], [3.674, 2.737, 21.582], [2.015, 5.434, 18.16], [3.676, 9.238, 23.165], [4.98, 9.225, 14.81], [7.174, 3.988, 23.167], [10.713, 2.874, 19.514], [9.031, 6.81, 19.904], [10.567, 4.177, 17.835], [3.676, 0.21, 21.776], [7.181, 9.564, 17.731], [8.924, 6.574, 22.065], [10.68, 7.989, 21.579], [5.411, 9.393, 19.645], [8.874, 1.555, 19.923], [10.676, 9.236, 23.166], [1.934, 1.628, 19.947], [3.677, 5.461, 21.778], [2.01, 5.044, 16.183], [5.444, 4.11, 19.795], [1.926, 6.574, 22.063], [8.903, 4.084, 19.783], [10.64, 6.768, 17.886], [7.964, 7.562, 15.727], [8.926, 7.943, 23.536], [8.926, 10.385, 23.594], [7.138, 2.941, 19.585], [1.939, 4.083, 19.618], [7.404, 6.024, 13.729], [10.677, 2.736, 21.585], [8.893, 0.338, 18.163], [0.239, 8.225, 19.416], [3.642, 2.818, 19.439], [5.888, 5.717, 15.972], [5.427, 1.325, 22.065], [3.677, 7.987, 21.58], [1.926, 5.134, 23.59], [5.426, 5.134, 23.592], [5.45, 5.484, 18.297], [1.926, 1.324, 22.067], [8.927, 2.694, 23.54], [8.965, 9.325, 19.603], [3.684, 6.664, 18.034], [8.922, 5.134, 23.593], [7.175, 5.46, 21.778], [2.009, 9.314, 19.037], [7.18, 7.989, 21.58], [1.926, 7.943, 23.534], [7.178, 0.212, 21.777], [1.927, 10.384, 23.593], [3.696, 8.171, 19.389], [10.675, 3.988, 23.169], [10.42, 9.455, 17.495], [5.42, 6.85, 19.901], [7.225, 6.676, 18.148], [8.928, 1.326, 22.068], [10.674, 5.46, 21.779], [4.002, 3.204, 14.729], [3.514, 4.186, 10.963], [3.827, 4.182, 17.874], [5.403, 4.348, 11.548], [1.343, 1.634, 15.91], [3.749, 7.982, 13.02], [0.341, 3.856, 15.435], [3.615, 1.267, 17.977], [5.688, 1.232, 15.855], [0.261, 6.645, 14.676], [10.029, 9.137, 14.419], [10.049, 7.88, 16.176], [7.274, 9.769, 15.08], [8.678, 1.009, 16.096], [3.47, 7.334, 15.291], [7.118, 1.572, 18.088], [7.494, 2.733, 16.27], [1.481, 8.431, 12.97], [1.205, 0.346, 14.038], [3.845, 5.198, 15.247]]}, "notes_on_the_results": {"known_limit": "Where our DFT code holds a lanthanide's 4f shell in the core, it uses pslibrary's PAW files with an added f projector. That projector was set by agreement with VASP, so a repeat in VASP isn't wholly independent. "}, "run_times": ["melt and quench of 2 cells with the learned potential PET-MAD, 64 runs (164 atoms): 2,757 to 4,960 s each on 4 vCPUs (AMD EPYC, Intel Xeon).", "r²SCAN relaxation in our DFT code, 127 runs (164 atoms): 118 to 1,465 s each on 16 vCPUs (AMD EPYC, Intel Xeon).", "HSE06 single point in our DFT code, 4 runs (164 atoms): 840 to 1,235 s each on 16 vCPUs (Intel Xeon)."]}